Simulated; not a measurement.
{"formula": "Na2In2Te3S", "space_group": "C2", "property": "refractive index and optical absorption", "method": {"name": "r²SCAN+rVV10 by independent particles, moved to HSE06's gap, without excitons, local fields, phonons or spin–orbit coupling", "program": "dft", "known_error": "In our tests on 54 crystals with direct gaps over 1.2 eV, it missed the refractive index measured below the gap by 3% on average, while Abbe numbers were about a quarter too high, and absorption near the edge was often only half the measured."}, "notes": ["If p, d or f levels of Te form a band edge, spin–orbit coupling mixes them, which can shrink the spread between polarisations.", "The onsets share the error of HSE06's gap. In our tests on 150 semiconductors to which it gave 1 to 4 eV, HSE06 missed the measured gap by 0.3 eV on average, and was up to about 1 eV too narrow in ionic ones.", "The remaining notes are on the crystal's structure and ground state.", "The gap in r²SCAN+rVV10 is typically 20 to 30% too narrow, by our tests.", "With spin–orbit coupling a gap in r²SCAN+rVV10 is usually too narrow, so it needn't be nearer the real one than the gap without."], "caution": "Some of these results are doubtful; see the notes after them.", "values": {"refractive_index_at_long_wavelengths": 2.4, "electronic_permittivity": 5.77, "refractive_index_at_589_nm": 2.67, "refractive_index_at_589_nm_by_polarisation": {"at 12° from a": 2.64, "along b": 2.65, "at 20° from c": 2.71}, "birefringence_at_long_wavelengths": 0.113, "birefringence_at_589_nm": 0.074, "abbe_number": null, "onset_of_direct_absorption_at_1_per_μm_eV": 2.35, "onset_above_band_gap_eV": 0.12, "onset_of_direct_absorption_at_10_per_μm_eV": 2.98, "direct_absorption_at_589_nm_per_μm": 0, "efficiency_of_an_ideal_solar_cell_0.5_μm_thick_by_direct_absorption_percent": 14.4}, "structure": {"cell": {"a": 12.537, "b": 7.181, "c": 7.009, "beta": 121.15}, "sites": [["Na", "4c", 0.0986, 0, 0.8288], ["In", "4c", 0.1209, 0.4598, 0.3833], ["Te", "2a", 0, 0.6796, 0], ["Te", "4c", 0.2485, 0.714, 0.7278], ["S", "2b", 0, 0.2664, 0.5]], "relaxed_in": "r²SCAN+rVV10", "starting_structure": "a calculated one from the Open Quantum Materials Database"}, "ground_state": {"method": "r²SCAN+rVV10", "program": "dft", "energy_above_hull_meV_per_atom": 39, "magnetic_order": "none"}, "notes_on_the_results": {"notes": ["Every transition is moved up by 0.37 eV, which makes the least direct gap 2.24 eV, as in HSE06. That is also its band gap.", "The transition across r²SCAN+rVV10's least direct gap, at Γ, is allowed: its Kane energy 2|p|²/m is 2.56 eV, as a mean over polarisations.", "Some polarisation reaches 1 per μm at 2.25 eV, and at 2.73 eV all of them do, a spread of 0.48 eV. The first polarisation lies at 17° from a and the last along b, 90° apart.", "Up to 9 eV, the mean ε₂, smoothed by 0.1 eV, has peaks of 6.2 at 3.6 eV and 8.8 at 5.5 eV.", "The mean index rises by 0.2752 from 656 to 486 nm, for an Abbe number of 6.1, which doesn't count, since the crystal absorbs at or near those wavelengths.", "Sunlight (AM1.5G) offers 10.0 mA/cm² above the band gap of 2.24 eV, of which a film 500 nm thick on a mirror, with no reflection at its front, absorbs 8.1. With only the radiative loss of a perfect absorber with that gap, a film's efficiency would be 14.4%.", "Spin–orbit coupling, which is left out, narrows the least direct gap by 0.15 eV, and may move the onsets by as much. The absorption at 589 nm could then be much stronger."]}, "run_times": {"this_property": ["HSE06 single point with band energies (8 atoms, 48 k-points, bands at 3 k-points): 27 s on 16 vCPUs (AMD EPYC).", "r²SCAN+rVV10 single point with independent-particle optics (8 atoms, 72 k-points, 36-point k-mesh for the optics, 96 bands, k·p interpolation between the k-points): 83 s on 4 vCPUs (Intel Xeon).", "r²SCAN+rVV10 single point with independent-particle optics (8 atoms, 72 k-points, 1 k-point for the optics, 17 empty bands): 52 s on 4 vCPUs (Intel Xeon).", "Together these used 16 vCPU-minutes."]}}